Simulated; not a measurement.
{"formula": "ZrRuSn", "space_group": "P4/nmm", "property": "Mössbauer parameters", "of": {"nucleus": "99Ru"}, "method": {"name": "r²SCAN", "program": "dft", "known_error": "In our tests its isomer shifts missed 11 measured ones by 0.06 mm/s on average, of a range of 1.9."}, "notes": ["The parameters are for atoms at rest. Velocities are for the γ ray of 89.4 keV. The coupling is eQVzz, for the excited level's tabulated quadrupole moment Q of +231 mb (Stone, IAEA, INDC(NDS)-0833, 2021).", "The isomer shift is against Ru metal, from the density at the nucleus by a straight line that is fitted to the measured shifts of 11 sites. Four of those are complex ions, which we calculated in salts of our own choice. We haven't compared this nucleus's calculated couplings with measured ones.", "Spin–orbit coupling is left out, which can move the gradients at and beside Sn. In our tests it moved some heavy elements' by next to nothing, and Bi's in Bi₂Se₃ by over half."], "values": {"sites": {"Ru": {"isomer_shift_mm_per_s": -0.35, "quadrupole_coupling_mm_per_s": -0.37, "Vzz_1e21_V_per_m2": -4.76, "asymmetry": 0, "Vzz_axis": "along c"}}}, "structure": {"origin_choice": 2, "cell": {"a": 4.32, "c": 6.564}, "sites": [["Zr", "2c", 0.25, 0.25, 0.2667], ["Ru", "2a", 0.75, 0.25, 0], ["Sn", "2c", 0.25, 0.25, 0.7399]], "relaxed_in": "r²SCAN", "starting_structure": "a calculated one from the Alexandria database"}, "ground_state": {"method": "r²SCAN", "program": "dft", "energy_above_hull_meV_per_atom": 80, "magnetic_order": "none"}, "notes_on_the_results": {"notes": ["By Löwdin's projections, Ru's d orbitals hold 7.44 electrons, and dxy + dx²−y² − (dxz + dyz)/2 − dz² is −0.15, with z along the axis of Vzz. These counts move charge from anions to cations, so they compare only between sites with like neighbours, and to about 0.03 electron. A positive imbalance makes Vzz more positive, but uneven p orbitals, which aren't counted, often outweigh it."]}, "run_times": {"this_property": ["r²SCAN single point with electric field gradients (6 atoms, 3,136 k-points): 12 s on 16 vCPUs (Intel Xeon).", "r²SCAN single point with electric field gradients (6 atoms, 1,536 k-points): 19 s on 4 vCPUs (Intel Xeon).", "r²SCAN single point (6 atoms, 720 k-points): 23 s on 4 vCPUs (Intel Xeon).", "Together these used 6.0 vCPU-minutes."]}}